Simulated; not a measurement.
{"formula": "Na5Al3F14", "space_group": "P4/mnc", "property": "relaxed structure and ground state", "method": {"name": "PBEsol", "program": "dft", "in_general": "The crystal is relaxed with density functional theory in a plane-wave PAW code, using PBEsol, a GGA functional, with spin. DFT starts from a learned potential's guess (PET-MAD or PET-OMat) where that lies near the starting structure, and from the starting structure too where the guess goes far. A few collinear magnetic orders are tried wherever a moment survives, and the relaxation keeps the starting symmetry unless such an order lowers it. All this is at 0 K, for perfectly ordered crystals, without zero-point energy, spin–orbit coupling, a Hubbard U or long-range dispersion forces."}, "values": {"volume_Å3_per_atom": 11.68, "density_g_per_cm3": 2.98, "formation_energy_eV_per_atom": -3.242, "band_gap_eV": 6.67, "least_direct_gap_eV": 6.69, "magnetic_order": "none"}, "structure": {"cell": {"a": 7.019, "c": 10.433}, "sites": [["Na", "2a", 0, 0, 0], ["Na", "8g", 0.2222, 0.7222, 0.25], ["Al", "2b", 0, 0, 0.5], ["Al", "4c", 0, 0.5, 0], ["F", "4e", 0, 0, 0.3278], ["F", "8h", 0.2522, 0.5696, 0], ["F", "16i", 0.0382, 0.3198, 0.1205]], "relaxed_in": "PBEsol", "starting_structure": "a measured one from the Crystallography Open Database", "before_relaxation": {"space_group": "P4/mnc", "cell": {"a": 7.014, "c": 10.402}, "sites": [["Na", "2a", 0, 0, 0], ["Na", "8g", 0.2232, 0.7232, 0.25], ["Al", "2b", 0, 0, 0.5], ["Al", "4c", 0, 0.5, 0], ["F", "4e", 0, 0, 0.3289], ["F", "8h", 0.2523, 0.5642, 0], ["F", "16i", 0.0364, 0.3206, 0.1198]]}}, "measured": ["Measured at an unlisted temperature: a = 7.014 Å and c = 10.402 Å (Jacoboni et al., Journal of Solid State Chemistry, 1981; COD 9012139). The relaxed volume is 0.4% larger. In the measured cell, the relaxed fractional coordinates put every atom within 0.04 Å of its measured place."], "notes_on_the_results": {"notes": ["Relaxed Na₅Al₃F₁₄: space group P4/mnc, 44 atoms in the primitive cell, 11.68 Å³ per atom, 2.98 g/cm³", "Neighbours: Na1 has 8 F at 2.59 Å [distorted NaF₈ cube]. Na2 has 8 F (4 at 2.26 to 2.29 and 4 at 2.63 to 2.83 Å) [2 more F at 3.39 Å]. Al1 and Al2 have 6 F at 1.80 to 1.84 Å [AlF₆ octahedron]. F1 has 1 Al at 1.80 Å and 4 Na at 2.63 Å. F2 has 2 Al at 1.81 and 1.84 Å (149° apart) and 2 Na at 2.83 Å. F3 has 1 Al at 1.80 Å and 3 Na (1 at 2.26, 1 at 2.29 and 1 at 2.59 Å). The shortest Na–Al distance is 3.42 Å, Al–Al 3.51 Å and Na–Na 3.53 Å.", "Formation energy: −3.242 eV per atom, from bcc Na (space group Im-3m), fcc Al (space group Fm-3m) and F₂ molecules.", "Magnetism: no moments survive from a start with parallel spins.", "Band gap (PBEsol): 6.67 eV, indirect, from M to Γ. The least direct gap is 6.69 eV, at Γ."]}, "run_times": {"this_calculation": ["The learned potential PET-MAD, first guess at the structure, which DFT may not use (44 atoms): 10 s on 4 vCPUs (Intel Xeon).", "PBEsol single point, 2 runs (44 atoms): 15 s (72 k-points) and 27 s (36 k-points, spin-polarised) on 4 vCPUs (AMD EPYC).", "PBEsol relaxation (44 atoms, 36 k-points, 6 steps): 11 s on 16 vCPUs (AMD EPYC).", "PBEsol single point with band energies, 2 runs (44 atoms, 36 k-points): 11 s (bands at 15 k-points) and 52 s (bands at 34 k-points) on 16 vCPUs (Intel Xeon).", "Together these used 23 vCPU-minutes."]}}